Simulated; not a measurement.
{"formula": "Zr3N4", "space_group": "I-43d", "property": "the band gap in LAK, TASK, mTASK or HLE17, semilocal stand-ins for a hybrid", "method": {"name": "a meta-GGA made for gaps, starting from the crystal as relaxed in r²SCAN", "program": "VASP 6.6.1", "settings": {"functional": "HLE17"}, "run_in": "HLE17", "in_general": "Each meta-GGA is self-consistent on the ground state's structure and magnetic order, without spin–orbit coupling. Against measured gaps, our mean signed errors for s–p semiconductors and for insulators over 4.5 eV were: TASK +0.1 and −0.5 eV, mTASK +0.4 and +0.5, LAK −0.2 and −2.4, HLE17 −0.3 and −1.7, and r²SCAN −0.6 and −2.5. All were low for oxides with empty d shells, and TASK averaged −0.7 in oxides and fluorides. VASP gives the levels, and our own scripts find the band edges. Any check in GPAW calls Libxc through a wrapper of our own for LAK and HLE17, and makes some of its PAW files afresh.", "caveats": ["HLE17's authors scaled its exchange and correlation empirically, partly to match semiconductors' measured band gaps, and this crystal may have been among those used."]}, "structure": {"cell": {"a": 6.776}, "sites": [["Zr", "12a", 0.375, 0, 0.25], ["N", "16c", 0.0647, 0.0647, 0.0647]], "relaxed_in": "r²SCAN", "starting_structure": "a measured one from the Crystallography Open Database"}, "values": {"band_gap_in_HLE17_in_eV": 1.0, "excess_of_the_least_direct_gap_over_the_band_gap_in_HLE17_in_eV": 0}, "notes_on_the_results": {"notes": ["Band gap in HLE17, by VASP, on the structure that r²SCAN gave: 1.00 eV, direct, at Γ.", "Band gap in r²SCAN itself, by our DFT code in the ground state: 1.01 eV, direct, at Γ."]}, "run_times": {"this_calculation": ["VASP, HLE17 ground state and band-edge search (14 atoms, 4×4×4 k-mesh): 88 s on 16 vCPUs (AMD EPYC)."]}}